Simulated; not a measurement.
{"formula": "LiNi2Sn", "space_group": "Fm-3m", "property": "Bader charges", "method": {"name": "r²SCAN, with Bader's analysis of the density", "program": "our DFT code", "known_error": "In our tests on over 100 crystals, our DFT code's and VASP's mean charges of an element differed by 0.01 e in the median, and by about 0.3 e at most, in perchlorates, where our DFT code's match a calculation with all the electrons."}, "notes": ["A Bader charge is not an oxidation state: in a salt it's usually smaller, and in an alloy it also counts how the atoms share the space.", "Our own script averages the atoms' charges, and gives any maximum of the density on a bond between two like atoms of a non-metal or metalloid to those atoms.", "Electrons between the atoms, as in an electride, count as an atom's unless the density has a maximum there.", "The values leave out spin–orbit coupling."], "structure": {"cell": {"a": 5.942}, "sites": [["Li", "4a", 0, 0, 0], ["Ni", "8c", 0.25, 0.25, 0.25], ["Sn", "4b", 0.5, 0.5, 0.5]], "relaxed_in": "r²SCAN", "starting_structure": "a measured one from the Crystallography Open Database"}, "values": {"mean_charges_e": {"Li": 0.84, "Ni": -0.45, "Sn": 0.06}, "mean_basin_volumes_Å3": {"Li": 3.0, "Ni": 15.2, "Sn": 19.0}}, "ground_state": {"method": "r²SCAN", "program": "our DFT code", "energy_above_hull_meV_per_atom": 20, "magnetic_order": "none"}, "run_times": {"this_property": ["Our DFT code, r²SCAN single point with Bader charges (4 atoms, 16×16×16 k-mesh): 9 s on 4 vCPUs (AMD EPYC)."]}}